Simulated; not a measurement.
{"formula": "Tl3La2CeSe6", "space_group": "C2/m", "property": "band gap", "method": {"name": "HSE06, without phonons or spin–orbit coupling", "program": "dft", "known_error": "We have no test on such magnets, and in our tests on 44 magnetic insulators of 3d metals HSE06 missed the measured gap by 0.7 eV on average."}, "notes": ["The least direct gap is taken within one spin.", "Spin–orbit coupling, which is left out, splits a partly filled f shell, and may change this gap markedly.", "Coordinates of k are in the reciprocal axes of the conventional cell.", "The remaining notes are on the crystal's structure and ground state.", "r²SCAN leaves the 4f electron of trivalent Ce at the Fermi level, which can make an insulator a metal. A partly filled 4f shell has several states in r²SCAN, and a calculation can end in one that is up to 0.1 eV per atom above the lowest.", "r²SCAN+rVV10 can choose the wrong magnetic order, or give one to a crystal that really has none."], "caution": "The crystal's structure or ground state is in some doubt; see the notes after the results.", "structure": {"cell": {"a": 7.57, "b": 13.11, "c": 8.016, "beta": 108.35}, "sites": [["Tl", "2a", 0, 0, 0], ["Tl", "4g", 0, 0.333, 0], ["La", "4h", 0, 0.1667, 0.5], ["Ce", "2d", 0, 0.5, 0.5], ["Se", "4i", 0.241, 0, 0.7147], ["Se", "8j", 0.2366, 0.3348, 0.714]], "relaxed_in": "r²SCAN+rVV10", "starting_structure": "a calculated one from the Alexandria database"}, "values": {"band_gap_eV": 2.06, "gap_type": "between opposite spins", "valence_top_at": "zone-boundary point k = (0, 0, 0.5)", "conduction_bottom_at": "zone-boundary point k = (0.5, 0.5, −0.5)", "least_direct_gap_eV": 2.58, "least_direct_gap_at": "zone-boundary point k = (0, 0, 0.5)", "band_gap_with_spin_orbit_eV": null}, "ground_state": {"method": "r²SCAN+rVV10", "program": "dft", "energy_above_hull_meV_per_atom": 0, "band_gap_eV": 1.0, "band_gap_with_spin_orbit_eV": 0.94, "magnetic_order": "ferromagnetic", "kind_of_order_is_decided_in_this_method": false}, "notes_on_the_results": {"notes": ["The valence top is in the minority spin, and the conduction bottom in the other.", "HSE06 with spin–orbit coupling isn't set up here for magnets. The change that the coupling makes in r²SCAN+rVV10 would leave a gap of 2.00 eV, but what it does to this partly filled shell there needn't hold in HSE06.", "The remaining notes are on the crystal's structure and ground state.", "The magnetic order is undecided, since the lowest states are too close to rank with confidence. The spins lie 7.6 Å or more apart and hardly couple, so they would be paramagnetic at all but the lowest temperatures."]}, "run_times": {"this_property": ["HSE06 single point with band energies (12 atoms, 3×3×3 k-mesh, bands at 6 k-points, spin-polarised): 9.6 min on 16 vCPUs (Intel Xeon)."]}}